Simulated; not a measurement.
{"formula": "NaCo3(HPO4)2(PO4)", "space_group": "C2/c", "property": "band gap and magnetic moments under pressure", "method": {"name": "r²SCAN+U (U = 2.3 eV on Co), from cells of slightly less and more volume with the shape and atoms relaxed, at 0 K", "program": "dft", "known_error": "In our tests of r²SCAN on nine mostly stiff crystals without moments, the gap's dE/d ln V was on average 1.0 eV from the measured one and its dE/dP 7 meV per GPa, though a soft crystal's error per GPa can be many times that, and those tests say nothing of a magnet's slopes."}, "notes": ["The remaining notes are on the crystal's structure and ground state.", "In our tests on oxides, the gap in r²SCAN with a U missed measured ones by 0.5 eV on average, and was about as often too wide as too narrow.", "r²SCAN+U can choose the wrong magnetic order, or give one to a crystal that really has none."], "caution": "Some of these results are doubtful; see the notes after them.", "structure": {"cell": {"a": 11.87, "b": 12.093, "c": 6.539, "beta": 114.03}, "sites": [["Na", "4e", 0, 0.0445, 0.25], ["Co", "4e", 0, 0.7199, 0.25], ["Co", "8f", 0.2113, 0.1614, 0.6255], ["H", "8f", 0.1186, 0.4927, 0.8132], ["P", "4e", 0, 0.3156, 0.25], ["P", "8f", 0.2163, 0.1118, 0.1093], ["O", "8f", 0.0349, 0.2412, 0.4609], ["O", "8f", 0.108, 0.3911, 0.2683], ["O", "8f", 0.1426, 0.409, 0.8469], ["O", "8f", 0.1532, -0.0005, 0.5957], ["O", "8f", 0.1553, 0.1743, 0.8876], ["O", "8f", 0.215, 0.1792, 0.3048]], "relaxed_in": "r²SCAN+U (U = 2.3 eV on Co)", "starting_structure": "a calculated one from the Materials Project"}, "values": {"gap_slope_with_pressure_meV_per_GPa": 10.4, "gap_slope_with_log_volume_eV": -1.17, "least_direct_gap_slope_with_log_volume_eV": -0.98, "log_moment_slope_with_log_volume": 0.01, "hydrostatic_bulk_modulus_GPa": 113}, "ground_state": {"method": "r²SCAN+U", "program": "dft", "energy_above_hull_meV_per_atom": 0, "band_gap_eV": 3.37, "magnetic_order": "antiferromagnetic", "kind_of_order_is_decided_in_this_method": false}, "notes_on_the_results": {"notes": ["With 2% less and more volume (steps of 0.02 in ln V), and the shape and atoms relaxed, in the same magnetic order, the pressure changes by +2.37 and −2.13 GPa, which is a bulk modulus of 113 GPa. Each 1% of volume changes a by 0.40%, b by 0.30% and c by 0.32%, and the angles too.", "The r²SCAN+U gap changes by +22 meV when squeezed and by −25 meV when stretched, so dE/d ln V is −1.17 eV and dE/dP is 10.4 meV per GPa.", "The least direct gap changes by +18 meV when squeezed and by −21 meV when stretched, so its dE/d ln V is −0.98 eV and its dE/dP is 8.7 meV per GPa.", "The integral of the spin density's size, which is 0.43 μB per atom, changes by −0.02% when squeezed and by +0.02% when stretched, so d ln m/d ln V is 0.01.", "A slope of under 1 eV in the volume is within the method's error, so even its sign is unsure.", "The remaining notes are on the crystal's structure and ground state.", "The magnetic order is undecided, since the lowest states are too close to rank with confidence."]}, "run_times": {"this_property": ["r²SCAN+U relaxation in a fixed cell, 7 runs (42 atoms, 90 k-points, spin-polarised): from 3.6 min (2 steps) to 20 min (7 steps) on 16 vCPUs (AMD EPYC), summing to 88 min.", "r²SCAN+U single point with band energies, 3 runs (42 atoms, 90 k-points, spin-polarised): from 2.8 min (bands at 81 k-points) to 3.3 min (bands at 54 k-points) on 16 vCPUs (AMD EPYC), summing to 9.1 min.", "Together these used 26 vCPU-hours."]}}